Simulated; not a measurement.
{"formula": "TiV15O24", "space_group": "P1", "property": "magnetic ground state among collinear orders", "method": {"name": "r²SCAN", "program": "dft", "known_error": "On oxides and halides that come out as metals without a U in our tests, it told rightly whether a magnet has a net moment or is an antiferromagnet in 25 of 44, and gave moments to 32 of 38 that have no magnetic order. Its competing phases and elements may have used any of our builds. Put on one zero, their energies agreed within 0.13 meV per atom in nine of ten, but about one magnetic run in fifty ended in another state."}, "notes": ["The moments are spins alone, and a site's is that within a sphere whose radius is about 0.4 of its atom's shortest bond.", "A label such as V1 counts that element's sites, in the structure's order.", "The polarisation is averaged over about 0.1 eV.", "Moments that are too large can reverse the polarisation's sign, as they do in iron.", "In our tests r²SCAN made most magnetic metals' net moments too large, a few by over half. A weak moment can be several times too large, and even a large one may not be real.", "Without a U, r²SCAN can turn an insulating oxide or halide with moments into a metal.", "r²SCAN's large moments on V made several metals' volumes over 5% too large in our tests."], "caution": "Some of these results are doubtful; see the notes after them.", "values": {"magnetic_order": "ferrimagnetic", "kind_of_order_is_decided_in_this_method": false, "net_moment_μB_per_formula_unit": 2.48, "magnetisation_T": 0.073, "site_moments_μB": {"V1": 1.43, "V2": -1.38, "V3": 1.45, "V4": 1.49, "V5": 1.48, "V6": -1.36, "V7": 1.46, "V8": 1.51, "V9": 1.42, "V10": -1.47, "V11": -1.39, "V12": -1.41, "V13": -1.43, "V14": 1.47, "V15": -1.45, "O5": -0.03, "O13": -0.04, "O22": 0.04}, "spin_polarisation_at_fermi_level_percent": 3, "list_of_orders": [{"order": "spins opposed in none of the V12–V9 pairs at 2.69 Å, none of the V10–V15 pairs at 2.72 Å, none of the V3–V5 pairs at 2.73 Å, all of the V11–V6 pairs at 2.87 Å, none of the V10–V9 pairs at 3.67 Å, none of the V6–V7 pairs at 3.68 Å and none of the V12–V14 pairs at 3.69 Å", "energy_meV_per_magnetic_atom": -15.5}, {"order": "the ground state's order (spins opposed in all of the V12–V9 pairs at 2.69 Å, none of the V10–V15 pairs at 2.72 Å, none of the V3–V5 pairs at 2.73 Å, none of the V11–V6 pairs at 2.87 Å, all of the V10–V9 pairs at 3.67 Å, all of the V6–V7 pairs at 3.68 Å and all of the V12–V14 pairs at 3.69 Å)", "energy_meV_per_magnetic_atom": -15.5}, {"order": "spins opposed in none of the V12–V9 pairs at 2.69 Å, all of the V10–V15 pairs at 2.72 Å, none of the V3–V5 pairs at 2.73 Å, all of the V11–V6 pairs at 2.87 Å, all of the V10–V9 pairs at 3.67 Å, none of the V6–V7 pairs at 3.68 Å and all of the V12–V14 pairs at 3.69 Å", "energy_meV_per_magnetic_atom": -11.5}, {"order": "parallel spins", "energy_meV_per_magnetic_atom": 0}]}, "structure": {"cell": {"a": 5.504, "b": 8.897, "c": 8.874, "alpha": 67.69, "beta": 83.47, "gamma": 83.57}, "sites": [["Ti", "1a", 0.0016, 0.0033, 0.0045], ["V", "1a", 0.0126, 0.5038, 0.51], ["V", "1a", 0.0118, 0.2556, 0.2566], ["V", "1a", 0.0163, 0.7574, 0.7547], ["V", "1a", 0.396, 0.1033, 0.0988], ["V", "1a", 0.4048, 0.8504, 0.8486], ["V", "1a", 0.397, 0.3501, 0.3539], ["V", "1a", 0.3942, 0.6011, 0.6023], ["V", "1a", 0.5098, 0.2562, 0.756], ["V", "1a", 0.5167, 0.5046, 0.0054], ["V", "1a", 0.5154, 0.7538, 0.2557], ["V", "1a", 0.5143, 0.0058, 0.5048], ["V", "1a", 0.8986, 0.5962, 0.1071], ["V", "1a", 0.9003, 0.1016, 0.5972], ["V", "1a", 0.8928, 0.3564, 0.8505], ["V", "1a", 0.8986, 0.8491, 0.3535], ["O", "1a", 0.0504, 0.8053, 0.9619], ["O", "1a", 0.0424, 0.2054, 0.053], ["O", "1a", 0.0489, 0.3014, 0.4604], ["O", "1a", 0.0547, 0.7099, 0.5559], ["O", "1a", 0.2025, 0.3939, 0.7128], ["O", "1a", 0.2059, 0.4577, 0.149], ["O", "1a", 0.2135, 0.9616, 0.6453], ["O", "1a", 0.2069, 0.8961, 0.2085], ["O", "1a", 0.3618, 0.0515, 0.8957], ["O", "1a", 0.3575, 0.5498, 0.3977], ["O", "1a", 0.3615, 0.6485, 0.804], ["O", "1a", 0.3606, 0.1482, 0.3008], ["O", "1a", 0.5457, 0.3045, 0.9618], ["O", "1a", 0.5476, 0.2093, 0.5519], ["O", "1a", 0.5515, 0.8024, 0.46], ["O", "1a", 0.5552, 0.7055, 0.0545], ["O", "1a", 0.7078, 0.3951, 0.2136], ["O", "1a", 0.7019, 0.461, 0.6458], ["O", "1a", 0.7138, 0.8976, 0.7089], ["O", "1a", 0.7128, 0.9581, 0.1434], ["O", "1a", 0.8616, 0.6462, 0.3087], ["O", "1a", 0.8653, 0.0521, 0.3947], ["O", "1a", 0.8625, 0.5532, 0.8986], ["O", "1a", 0.8614, 0.1449, 0.8056]], "relaxed_in": "r²SCAN", "starting_structure": "a calculated one from the Materials Project"}, "ground_state": {"method": "r²SCAN", "program": "dft", "energy_above_hull_meV_per_atom": 0}, "notes_on_the_results": {"notes": ["By their coarse meshes of k-points, the list's energies can be several meV off.", "The magnetic order is undecided, since the lowest states are too close to rank with confidence. One of them has opposed spins and no net moment, and the values are for another. Spins are parallel out to 2.68 Å, and opposed in all of the V12–V9 pairs at 2.70 Å and in none of the V3–V5 pairs at 2.70 Å.", "This is the lowest state found from 53 collinear starts. The list's distances and energies, per V, are from rougher runs with fewer k-points, on the structure relaxed from parallel spins. With the two compared states relaxed and with the full k-points, this state lies 30 meV per V below parallel spins. The list leaves out further states, from −10.9 up."]}}